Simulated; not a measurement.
{"property": "segregation of a dopant, solute or vacancy to a planar fault", "host": "Os", "host_structure": "hcp", "fault": "I2 stacking fault on (0 0 0 1)", "guest": "Li on a site of Os", "series": ["Guests on sites of Os at the I2 stacking fault on (0 0 0 1) in hcp Os"], "definition": "A segregation energy is that of the cell with the guest at a site, less that with it at the reference, 11.9 Å from the fault's middle. A negative one means that the fault binds the guest.", "method": "r²SCAN, with plane waves and PAW, in a fixed periodic cell of 144 sites, in which the faults lie 26 Å apart and the guest 9.5 Å from its images. The learned potential PET-MAD, which knows no charge, relaxed 15 starts, with the guest or its neighbours pushed off each site. r²SCAN relaxed every atom, from each ideal site, keeping each start's symmetry. The plane waves faded out smoothly about a cutoff of 540 eV, with Gaussian smearing of 0.2 eV, and energies are taken to zero width. It was relaxed on 4×4×1 k-points, and its energy is on 7×7×2. The DFT code's search for lower electronic states ran on each final structure, on the coarser mesh, and included magnetic ones. PBEsol and RPBE repeated the main sites as single points on r²SCAN's structures, at 330 and 330 eV. The structures were scaled by 0.997 for PBEsol and 1.010 for RPBE, which brings the pure host to that functional's own volume. There is no spin–orbit coupling, and no vibration or temperature. Neighbours are listed out to 3.26 Å, or to 1.22 times the nearest one's distance if that is more.", "known_errors": "No segregation energy has been checked directly. The changes that they imply in an intrinsic fault's energy missed their check against four measured alloys of Cu and Ag, with 5 to 10% of solute: all fell, as measured, but the median error was 75% (8 mJ/m²), and the three of Cu fell too far. Wider or longer cells, or denser k-meshes, moved the energies of ten substitutional solutes in nonmagnetic elemental metals by 0.005 eV (5%) on average, and at most by 0.02. Larger cells weren't tried in compounds. A search with three times the starts and no symmetry changed one of 13 cases drawn at random, none of them an interstitial, by over 0.01 eV. That was Ni in TiN, by 0.06, which can leave its site in several directions. A metal's expansion is an estimate, corrected by the finer mesh's stress and a guessed stiffness, and can differ by 0.05 Å from its relaxed structure's.", "doubts": ["Some of these results are doubtful; see the notes after them."], "segregation_energy_on_the_site_nearest_the_fault's_middle_eV": {"r2SCAN": -0.426, "PBEsol": -0.385, "RPBE": -0.397}, "agreement": "The methods agree on the sign. They span 0.041, or 10% of their mean size.", "sites": [{"height_ang": -1.13, "segregation_energy_eV": {"r2SCAN": -0.426, "PBEsol": -0.385, "RPBE": -0.397}, "r2SCAN": {"without_the_guest": {"stacking": "cubic", "neighbours_ang": "3 Os at 2.678, 6 Os at 2.738, 3 Os at 2.753", "bader_charge_e": -0.02}, "neighbours_ang": "3 Os at 2.732, 3 Os at 2.741, 4 Os at 2.788, 2 Os at 2.793", "move_off_the_site_ang": 0.07, "bader_charge_e": 0.84, "segregation_on_the_coarser_mesh_eV": -0.47}}, {"height_ang": -3.29, "segregation_energy_eV": {"r2SCAN": -0.092, "PBEsol": -0.076, "RPBE": -0.086}, "r2SCAN": {"without_the_guest": {"stacking": "hexagonal", "neighbours_ang": "3 Os at 2.661, 3 Os at 2.678, 6 Os at 2.738", "bader_charge_e": 0.02}, "neighbours_ang": "6 Os at 2.714, 6 Os at 2.733", "move_off_the_site_ang": 0.05, "bader_charge_e": 0.84, "segregation_on_the_coarser_mesh_eV": -0.114}}, {"height_ang": -5.43, "segregation_energy_eV": {"r2SCAN": 0.056}, "r2SCAN": {"without_the_guest": {"stacking": "hexagonal", "neighbours_ang": "3 Os at 2.661, 3 Os at 2.684, 6 Os at 2.738", "bader_charge_e": 0.0}, "neighbours_ang": "3 Os at 2.678, 3 Os at 2.686, 6 Os at 2.739", "move_off_the_site_ang": 0.03, "bader_charge_e": 0.84, "segregation_on_the_coarser_mesh_eV": 0.027}}, {"height_ang": -9.76, "segregation_energy_eV": {"r2SCAN": -0.06}, "r2SCAN": {"without_the_guest": {"stacking": "hexagonal", "neighbours_ang": "6 Os at 2.675, 6 Os at 2.738", "bader_charge_e": 0.0}, "neighbours_ang": "6 Os at 2.691, 6 Os at 2.739", "move_off_the_site_ang": 0.01, "bader_charge_e": 0.84, "segregation_on_the_coarser_mesh_eV": -0.058}}, {"height_ang": -11.91, "role": "the reference", "stands_at_eV": 0.0, "r2SCAN": {"without_the_guest": {"stacking": "hexagonal", "neighbours_ang": "3 Os at 2.673, 3 Os at 2.678, 6 Os at 2.738", "bader_charge_e": 0.0}, "neighbours_ang": "5 Os at 2.688, 1 Os at 2.692, 6 Os at 2.740", "move_off_the_site_ang": 0.0, "bader_charge_e": 0.84}}], "change_in_the_fault's_energy_for_each_percent_of_those_sites_mJ_per_m2": {"about": "It's an estimate for dilute guests spread at random, with no segregation. One part sums the energies on the 6 atomic planes of Os nearest the fault, and is uncertain by about 8.9, from the reference alone. The other is from the fault's own stress, as each per cent changes the lattice by −0.038%, taken as alike along all axes.", "r2SCAN": -24.7, "its_parts": {"from_the_sites": -22.8, "from_the_lattice": -1.9}}, "relaxation_volume_at_the_reference_from_the_cell's_pressure_r2SCAN_ang3": -1.6, "clean_fault_r2SCAN": {"energy_mJ_per_m2": 810, "expansion_along_the_normal_ang": 0.08, "volume_for_each_site_ang3": 14.06}, "perfect_crystal_r2SCAN": {"space_group": "P6_3/mmc (194)", "unstrained_cell_to_which_the_indices_refer": {"a_ang": 2.738, "b_ang": 2.738, "c_ang": 4.318, "alpha": 90.0, "beta": 90.0, "gamma": 120.0}, "bulk_modulus_at_fixed_shape_and_sites_GPa": 427}, "structures_r2SCAN": {"about": "The atoms are those nearest the guest, in Å from it, with z along the fault's normal.", "cell_ang": [[8.214, -4.743, 0.0], [0.0, 9.485, 0.0], [-1.369, -0.79, 25.987]], "at_a_height_of_-1.13_ang": ["Li 0.000 0.000 0.000", "Os -1.357 -0.783 -2.238", "Os 0.002 1.568 -2.236", "Os 1.359 -0.783 -2.236", "Os 0.003 -1.626 2.205", "Os -1.407 0.815 2.205", "Os 1.413 0.816 2.204", "Os 1.375 2.423 -0.064", "Os 2.786 -0.021 -0.064", "Os 1.411 -2.406 -0.065", "Os -1.379 2.425 -0.065", "Os -1.414 -2.408 -0.065", "Os -2.792 -0.020 -0.065", "Os -2.705 -1.562 2.161", "Os 2.714 -1.564 2.159", "Os 0.003 3.132 2.159", "Os 0.001 -3.139 -2.217", "Os -2.718 1.570 -2.217", "Os 2.722 1.571 -2.218", "Os 0.000 0.000 -4.371", "Os 0.000 1.577 4.339", "Os 1.366 -0.788 4.339", "Os -1.366 -0.789 4.341", "Os -1.341 -3.934 2.186", "Os -4.077 0.805 2.186", "Os 1.352 -3.935 2.185", "Os -2.732 3.138 2.185", "Os -0.005 4.738 -0.074", "Os 4.100 -2.373 -0.074", "Os 4.108 2.372 -0.074"], "at_the_reference": ["Li 0.000 0.000 0.000", "Os 1.359 0.785 2.180", "Os -0.001 -1.570 2.181", "Os -1.360 0.784 2.181", "Os 0.000 -1.568 -2.186", "Os -1.358 0.784 -2.186", "Os 1.361 0.786 -2.186", "Os 1.369 2.374 -0.001", "Os 2.740 -0.002 -0.001", "Os -1.371 -2.372 -0.001", "Os -2.740 -0.002 -0.001", "Os 1.372 -2.373 -0.001", "Os -1.369 2.375 -0.001", "Os 2.726 -1.574 2.141", "Os 0.000 3.148 2.141", "Os -2.726 -1.574 2.142", "Os -2.725 -1.573 -2.149", "Os 2.726 -1.573 -2.148", "Os 0.000 3.147 -2.148", "Os 0.000 0.000 4.302", "Os 0.002 0.001 -4.308", "Os 1.367 -3.955 2.156", "Os -2.742 3.161 2.156", "Os -1.368 -3.955 2.156", "Os -4.109 0.793 2.156", "Os 1.369 -3.955 -2.162", "Os -2.741 3.163 -2.162", "Os 2.742 3.163 -2.163", "Os 4.110 0.793 -2.163", "Os 0.000 -4.741 -0.001"]}, "notes_on_the_results": {"doubts": ["The two farthest sites differ by 0.060 eV, or 14% of the largest energy near the fault, so the reference is that uncertain."]}, "run_times": ["r²SCAN relaxation of the perfect crystal, in the DFT code (2 atoms): 24 s on 8 vCPUs (AMD EPYC).", "r²SCAN relaxation of a fault, with single points of it and of the perfect crystal, in the DFT code (12 atoms): 602 s on 16 vCPUs (AMD EPYC 9755).", "a search of a guest's sites and forms on the learned potential PET-MAD (144 atoms): 64 s on 16 vCPUs (Intel Xeon).", "r²SCAN runs of the wide cell without a guest, in the DFT code, 2 runs (144 atoms): 369 to 1,464 s each on 16 vCPUs (AMD EPYC 9755, Intel Xeon).", "r²SCAN relaxation and single point of a guest at one site, in the DFT code, 5 runs (144 atoms): 3,435 to 8,481 s each on 16 vCPUs (AMD EPYC, Intel Xeon).", "PBEsol search for the perfect crystal's volume, in the DFT code (2 atoms): 12 s on 8 vCPUs (AMD EPYC).", "PBEsol single points on r²SCAN's structures, in the DFT code, 3 runs (144 atoms): 1,073 to 1,397 s each on 16 vCPUs (AMD EPYC 9755, Intel Xeon 6975P-C).", "RPBE search for the perfect crystal's volume, in the DFT code (2 atoms): 15 s on 8 vCPUs (AMD EPYC).", "RPBE single points on r²SCAN's structures, in the DFT code, 3 runs (144 atoms): 1,204 to 1,489 s each on 16 vCPUs (AMD EPYC 9755, Intel Xeon 6975P-C)."]}